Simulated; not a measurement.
{"series": "Permittivity and gap: perovskite SrTiO₃ with n times 1 Ba for Sr, in the lowest arrangement found, as a (001) film clamped to the lattice of SrRuO₃", "what_changes": "the share", "about": "These values are gathered from the members' own records, and the series may have further members that aren't given here. A pair of members is compared in the methods that have both. The methods disagree on it if two put it in opposite orders, each by more than any stated margin, and it's otherwise too close to tell if one is within that margin. Signs are counted likewise. A percentage is null where the mean size is within the margin. Agreement between methods doesn't show that they're right.", "quantities": [{"quantity": "1000 over the static permittivity normal to the film", "methods_and_checks": [{"for": ["n = 0"], "about": "DFT in VASP at 0 K, in small ordered cells, from structures that the learned potential PET-MAD proposed. Each functional has its own relaxations. A ferroelectric cell's permittivity is that of one frozen domain. So a dopant or strain that makes it more polar can lower it here, and yet raise it at room temperature, by bringing the Curie point nearer. No such permittivity has a check against measurements. Of the checks against measurements that bear on such cells, r²SCAN+rVV10 passed 2 and missed 3, as the members' records say. Undoped SrTiO₃ is slightly ferroelectric here in r²SCAN+rVV10 and PBEsol, but not in the LDA, so a change that undoes this can raise its permittivity. The real crystal isn't polar even when cold, because of its ions' quantum motion, which is left out here."}, {"for": ["n = 1 in 4 formula units, Sr₃BaTi₄O₁₂", "n = 3 in 4 formula units, SrBa₃Ti₄O₁₂"], "about": "DFT in VASP at 0 K, in small ordered cells, from structures that the learned potential PET-MAD proposed. Each functional has its own relaxations. A ferroelectric cell's permittivity is that of one frozen domain. So a dopant or strain that makes it more polar can lower it here, and yet raise it at room temperature, by bringing the Curie point nearer. No such permittivity has a check against measurements. Of the checks against measurements that bear on such cells, r²SCAN+rVV10 passed 2 and missed 4, as the members' records say. It missed the check of changes with doping and alloying. A doped cell is one arrangement in one shape of cell, either of which can decide the sign of a change. Undoped SrTiO₃ is slightly ferroelectric here in r²SCAN+rVV10 and PBEsol, but not in the LDA, so a change that undoes this can raise its permittivity. The real crystal isn't polar even when cold, because of its ions' quantum motion, which is left out here."}], "members": [{"member": "n = 0", "note": "By formal charges, its ions' shifts give a polarisation in µC/cm² of 11 in r²SCAN+rVV10, 14.2 in PBEsol and 6 in the LDA. Its own record lists a doubt.", "r²SCAN+rVV10": 1.4, "PBEsol": 3.9, "LDA": 2.1}, {"member": "n = 1 in 4 formula units, Sr₃BaTi₄O₁₂", "note": "By formal charges, its ions' shifts give a polarisation in µC/cm² of 13.4 in r²SCAN+rVV10, 15.8 in PBEsol and 9.9 in the LDA. Its own record lists a doubt.", "r²SCAN+rVV10": 10.4, "PBEsol": 11.8, "LDA": 6.3}, {"member": "n = 3 in 4 formula units, SrBa₃Ti₄O₁₂", "note": "By formal charges, its ions' shifts give a polarisation in µC/cm² of 23.6 in r²SCAN+rVV10, 23.7 in PBEsol and 19.6 in the LDA. Its own record lists a doubt.", "r²SCAN+rVV10": 38.2, "PBEsol": 34.2, "LDA": 26.9}], "agreement": {"margin": 0.4, "all methods": {"on_each_member's_sign": {"agree": 3, "disagree": 0}, "on_each_pair's_order": {"agree": 3, "disagree": 0}}, "PBEsol against r²SCAN+rVV10": {"on_each_member's_sign": {"agree": 3, "disagree": 0}, "on_each_pair's_order": {"agree": 3, "disagree": 0}, "mean_difference": -0.0333, "mean_absolute_difference_as_percent_of_the_mean_size": 15.8, "mean_absolute_difference_in_changes_between_members_as_percent_of_their_mean_size": 17.7}, "LDA against r²SCAN+rVV10": {"on_each_member's_sign": {"agree": 3, "disagree": 0}, "on_each_pair's_order": {"agree": 3, "disagree": 0}, "mean_difference": -4.9, "mean_absolute_difference_as_percent_of_the_mean_size": 32.2, "mean_absolute_difference_in_changes_between_members_as_percent_of_their_mean_size": 32.6}}}, {"quantity": "1000 over the mean static permittivity", "methods_and_checks": [{"for": ["n = 0"], "about": "DFT in VASP at 0 K, in small ordered cells, from structures that the learned potential PET-MAD proposed. Each functional has its own relaxations. A ferroelectric cell's permittivity is that of one frozen domain. So a dopant or strain that makes it more polar can lower it here, and yet raise it at room temperature, by bringing the Curie point nearer. No such permittivity has a check against measurements. Of the checks against measurements that bear on such cells, r²SCAN+rVV10 passed 2 and missed 3, as the members' records say. Undoped SrTiO₃ is slightly ferroelectric here in r²SCAN+rVV10 and PBEsol, but not in the LDA, so a change that undoes this can raise its permittivity. The real crystal isn't polar even when cold, because of its ions' quantum motion, which is left out here."}, {"for": ["n = 1 in 4 formula units, Sr₃BaTi₄O₁₂", "n = 3 in 4 formula units, SrBa₃Ti₄O₁₂"], "about": "DFT in VASP at 0 K, in small ordered cells, from structures that the learned potential PET-MAD proposed. Each functional has its own relaxations. A ferroelectric cell's permittivity is that of one frozen domain. So a dopant or strain that makes it more polar can lower it here, and yet raise it at room temperature, by bringing the Curie point nearer. No such permittivity has a check against measurements. Of the checks against measurements that bear on such cells, r²SCAN+rVV10 passed 2 and missed 4, as the members' records say. It missed the check of changes with doping and alloying. A doped cell is one arrangement in one shape of cell, either of which can decide the sign of a change. Undoped SrTiO₃ is slightly ferroelectric here in r²SCAN+rVV10 and PBEsol, but not in the LDA, so a change that undoes this can raise its permittivity. The real crystal isn't polar even when cold, because of its ions' quantum motion, which is left out here."}], "members": [{"member": "n = 0", "note": "By formal charges, its ions' shifts give a polarisation in µC/cm² of 11 in r²SCAN+rVV10, 14.2 in PBEsol and 6 in the LDA. In r²SCAN+rVV10 and the LDA a direction is too flat to resolve, so the value may be as low as 0. Its own record lists a doubt.", "r²SCAN+rVV10": 2.0, "PBEsol": 3.5, "LDA": 2.2}, {"member": "n = 1 in 4 formula units, Sr₃BaTi₄O₁₂", "note": "By formal charges, its ions' shifts give a polarisation in µC/cm² of 13.4 in r²SCAN+rVV10, 15.8 in PBEsol and 9.9 in the LDA. In the LDA a direction is too flat to resolve, so the value may be as low as 0. Its own record lists a doubt.", "r²SCAN+rVV10": 1.3, "PBEsol": 1.7, "LDA": 1.7}, {"member": "n = 3 in 4 formula units, SrBa₃Ti₄O₁₂", "note": "By formal charges, its ions' shifts give a polarisation in µC/cm² of 23.6 in r²SCAN+rVV10, 23.7 in PBEsol and 19.6 in the LDA. Its own record lists a doubt.", "r²SCAN+rVV10": 6.3, "PBEsol": 5.6, "LDA": 9.1}], "agreement": {"margin": 0.3, "all methods": {"on_each_member's_sign": {"agree": 3, "disagree": 0}, "on_each_pair's_order": {"agree": 3, "disagree": 0}}, "PBEsol against r²SCAN+rVV10": {"on_each_member's_sign": {"agree": 3, "disagree": 0}, "on_each_pair's_order": {"agree": 3, "disagree": 0}, "mean_difference": 0.4, "mean_absolute_difference_as_percent_of_the_mean_size": 27.1, "mean_absolute_difference_in_changes_between_members_as_percent_of_their_mean_size": 44.0}, "LDA against r²SCAN+rVV10": {"on_each_member's_sign": {"agree": 3, "disagree": 0}, "on_each_pair's_order": {"agree": 3, "disagree": 0}, "mean_difference": 1.13, "mean_absolute_difference_as_percent_of_the_mean_size": 35.4, "mean_absolute_difference_in_changes_between_members_as_percent_of_their_mean_size": 52.0}}}, {"quantity": "the permittivity between fields of ±1 MV/cm normal to the film", "methods_and_checks": [{"for": ["n = 0"], "about": "DFT in VASP at 0 K, in small ordered cells, from structures that the learned potential PET-MAD proposed. Each functional has its own relaxations. Of the checks against measurements that bear on such cells, r²SCAN+rVV10 passed none and missed 1, as the members' records say."}, {"for": ["n = 1 in 4 formula units, Sr₃BaTi₄O₁₂", "n = 3 in 4 formula units, SrBa₃Ti₄O₁₂"], "about": "DFT in VASP at 0 K, in small ordered cells, from structures that the learned potential PET-MAD proposed. Each functional has its own relaxations. Of the checks against measurements that bear on such cells, r²SCAN+rVV10 passed none and missed 1, as the members' records say. A doped cell is one arrangement in one shape of cell, either of which can decide the sign of a change."}], "members": [{"member": "n = 0", "note": "The field switches it in PBEsol. Its own record lists a doubt.", "r²SCAN+rVV10": 209.0, "PBEsol": 237.0, "LDA": 196.0}, {"member": "n = 1 in 4 formula units, Sr₃BaTi₄O₁₂", "note": "The field switches it in every functional. Its own record lists a doubt.", "r²SCAN+rVV10": 295.0, "PBEsol": 322.0, "LDA": 269.0}, {"member": "n = 3 in 4 formula units, SrBa₃Ti₄O₁₂", "note": "Its own record lists a doubt.", "r²SCAN+rVV10": 26.2, "PBEsol": 29.3, "LDA": 37.3}], "agreement": {"margin": 8.1, "all methods": {"on_each_member's_sign": {"agree": 3, "disagree": 0}, "on_each_pair's_order": {"agree": 3, "disagree": 0}}, "PBEsol against r²SCAN+rVV10": {"on_each_member's_sign": {"agree": 3, "disagree": 0}, "on_each_pair's_order": {"agree": 3, "disagree": 0}, "mean_difference": 19.4, "mean_absolute_difference_as_percent_of_the_mean_size": 11.0, "mean_absolute_difference_in_changes_between_members_as_percent_of_their_mean_size": 9.3}, "LDA against r²SCAN+rVV10": {"on_each_member's_sign": {"agree": 3, "disagree": 0}, "on_each_pair's_order": {"agree": 3, "disagree": 0}, "mean_difference": -9.3, "mean_absolute_difference_as_percent_of_the_mean_size": 9.4, "mean_absolute_difference_in_changes_between_members_as_percent_of_their_mean_size": 13.8}}}, {"quantity": "the gap, in eV", "methods_and_checks": [{"for": ["n = 0"], "about": "DFT in VASP at 0 K, in small ordered cells, from structures that the learned potential PET-MAD proposed. Each functional has its own relaxations, but for the hybrids and any G₀W₀, which are on the r²SCAN+rVV10 structures. Of the checks against measurements that bear on such cells, HSE06 passed 1 and missed none, as the members' records say."}, {"for": ["n = 1 in 4 formula units, Sr₃BaTi₄O₁₂", "n = 3 in 4 formula units, SrBa₃Ti₄O₁₂"], "about": "DFT in VASP at 0 K, in small ordered cells, from structures that the learned potential PET-MAD proposed. Each functional has its own relaxations, but for the hybrids and any G₀W₀, which are on the r²SCAN+rVV10 structures. Of the checks against measurements that bear on such cells, HSE06 passed 1 and missed none, as the members' records say. A doped cell is one arrangement in one shape of cell, either of which can decide the sign of a change."}], "members": [{"member": "n = 0", "note": "Its own record lists a doubt.", "r²SCAN+rVV10": 2.41, "PBEsol": 2.1, "LDA": 1.98, "HSE06": 3.52, "dielectric-dependent hybrid": 3.46}, {"member": "n = 1 in 4 formula units, Sr₃BaTi₄O₁₂", "note": "Its own record lists a doubt.", "r²SCAN+rVV10": 2.29, "PBEsol": 1.89, "LDA": 1.84, "HSE06": 3.4, "dielectric-dependent hybrid": 3.32}, {"member": "n = 3 in 4 formula units, SrBa₃Ti₄O₁₂", "note": "Its own record lists a doubt.", "r²SCAN+rVV10": 2.27, "PBEsol": 1.86, "LDA": 1.85, "HSE06": 3.39, "dielectric-dependent hybrid": 3.35}], "agreement": {"margin": 0.02, "all methods": {"on_each_member's_sign": {"agree": 3, "disagree": 0}, "on_each_pair's_order": {"agree": 2, "disagree": 1}}, "PBEsol against r²SCAN+rVV10": {"on_each_member's_sign": {"agree": 3, "disagree": 0}, "on_each_pair's_order": {"agree": 2, "disagree": 0, "too_close_to_tell": 1}, "mean_difference": -0.373, "mean_absolute_difference_as_percent_of_the_mean_size": 16.1, "mean_absolute_difference_in_changes_between_members_as_percent_of_their_mean_size": 71.4}, "LDA against r²SCAN+rVV10": {"on_each_member's_sign": {"agree": 3, "disagree": 0}, "on_each_pair's_order": {"agree": 2, "disagree": 0, "too_close_to_tell": 1}, "mean_difference": -0.433, "mean_absolute_difference_as_percent_of_the_mean_size": 18.7, "mean_absolute_difference_in_changes_between_members_as_percent_of_their_mean_size": 21.4}, "HSE06 against r²SCAN+rVV10": {"on_each_member's_sign": {"agree": 3, "disagree": 0}, "on_each_pair's_order": {"agree": 2, "disagree": 0, "too_close_to_tell": 1}, "mean_difference": 1.11, "mean_absolute_difference_as_percent_of_the_mean_size": 47.9, "mean_absolute_difference_in_changes_between_members_as_percent_of_their_mean_size": 7.1}, "dielectric-dependent hybrid against r²SCAN+rVV10": {"on_each_member's_sign": {"agree": 3, "disagree": 0}, "on_each_pair's_order": {"agree": 2, "disagree": 0, "too_close_to_tell": 1}, "mean_difference": 1.05, "mean_absolute_difference_as_percent_of_the_mean_size": 45.3, "mean_absolute_difference_in_changes_between_members_as_percent_of_their_mean_size": 35.7}}}]}